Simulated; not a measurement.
{"formula": "CrMnRhGe", "space_group": "F-43m", "property": "relaxed structure and formation energy", "method": {"name": "r²SCAN", "program": "dft", "known_error": "On magnetic metals in our tests, it missed measured formation enthalpies by 0.08 eV per atom and volumes by 2% on average. Its competing phases and elements may have used any of our builds. Put on one zero, their energies agreed within 0.13 meV per atom in nine of ten, but about one magnetic run in fifty ended in another state."}, "notes": ["A learned potential took the relaxation's first steps, and DFT finished it. No distortion of lower symmetry was looked for, except any that an order of spins or orbitals brings, so the crystal may be unstable against one.", "The hull is built from a list of measured and predicted phases of these elements, in the same method. Most of those were relaxed by a learned potential and then loosely by DFT, which in a few left the potential's cell as it was.", "In our tests the cohesive energies of 22 transition metals missed by 0.4 eV per atom on average, and a compound carries its elements' errors in proportion.", "The states at the Fermi level are averaged over about 0.1 eV.", "Our list of phases has no other structure of this formula, so none was compared.", "r²SCAN puts the magnetic metals Cr, Fe and Co too low in energy beside many of their compounds, so one that has been made can seem unstable, most of all where that element is among its competing phases. In our tests, the formation energies of CoSb, Co₂P, Zr₂Co, HfCo₂, FeGe, FeSi and Cr₃Si lay about 0.1 to 0.2 eV per atom above measured ones, but those of Pt's alloys with Cr or Fe (CrPt₃, FePt, FePt₃ and Fe₃Pt) lay about as far below.", "r²SCAN can give a metal moments that are too large, or that the real one lacks, and can choose the wrong order."], "values": {"formation_energy_eV_per_atom": -0.349, "energy_above_hull_meV_per_atom": 50, "cohesive_energy_eV_per_atom": 4.36, "band_gap_eV": 0.0, "states_at_fermi_level_per_eV_per_atom": 0.42, "unenhanced_sommerfeld_coefficient_mJ_per_K2_per_mol_of_atoms": 1.0, "density_g_per_cm3": 8.56, "volume_Å3_per_atom": 13.7, "magnetic_order": "ferrimagnetic", "kind_of_order_is_decided_in_this_method": true, "net_moment_μB_per_formula_unit": 1.56, "dimensions_of_bonding": 3, "is_polar": false, "nearest_neighbours_Å": {"Cr–Ge": 2.61, "Cr–Mn": 2.61, "Mn–Rh": 2.61}, "neighbours": {"Cr": "4 Mn at 2.61 Å, 4 Ge at 2.61 Å and 6 Rh at 3.01 Å", "Mn": "4 Rh at 2.61 Å, 4 Cr at 2.61 Å and 6 Ge at 3.01 Å", "Rh": "4 Mn at 2.61 Å, 4 Ge at 2.61 Å and 6 Cr at 3.01 Å", "Ge": "4 Cr at 2.61 Å, 4 Rh at 2.61 Å and 6 Mn at 3.01 Å"}, "lowest_mixture_of_other_formulas": [{"formula": "MnRhGe", "space_group": "Ima2", "share_of_atoms": 0.75, "formation_energy_eV_per_atom": -0.531, "structure_is_from": "the Materials Project"}, {"formula": "Cr", "share_of_atoms": 0.25}], "energy_above_that_mixture_meV_per_atom": 50}, "structure": {"cell": {"a": 6.029}, "sites": [["Cr", "4a", 0, 0, 0], ["Mn", "4c", 0.25, 0.25, 0.25], ["Rh", "4b", 0.5, 0.5, 0.5], ["Ge", "4d", 0.75, 0.75, 0.75]], "relaxed_in": "r²SCAN", "before_relaxation": {"source": "a calculated one from the Alexandria database", "space_group": "F-43m", "cell": {"a": 5.981}, "sites": [["Cr", "4a", 0, 0, 0], ["Mn", "4c", 0.25, 0.25, 0.25], ["Rh", "4b", 0.5, 0.5, 0.5], ["Ge", "4d", 0.75, 0.75, 0.75]]}}, "notes_on_the_results": {"notes": ["The formation energy is relative to antiferromagnetic bcc Cr, antiferromagnetic δ-Mn (lower in r²SCAN than its usual form), fcc Rh and diamond Ge."]}, "run_times": {"relaxation_and_ground_state": ["The learned potential PET-OMat, first guess at the structure, which DFT may not use (4 atoms): 7 s on 4 vCPUs (Intel Xeon).", "r²SCAN single point, 9 runs (spin-polarised): from 4 s (4 atoms, 6×6×6 k-mesh) to 39 s (16 atoms, 256 k-points, light settings) on 4 vCPUs (AMD EPYC), summing to 2.3 min.", "r²SCAN single point (16 atoms, 256 k-points, spin-polarised, light settings): 12 s on 16 vCPUs (AMD EPYC).", "r²SCAN relaxation, 2 runs (4 atoms, 9×9×9 k-mesh, spin-polarised): 14 s (5 steps) and 14 s (4 steps) on 4 vCPUs (AMD EPYC).", "r²SCAN relaxation, 3 runs (spin-polarised): from 13 s (4 atoms, 15×15×15 k-mesh, 4 steps) to 14 s (8 atoms, 392 k-points, 7 steps) on 16 vCPUs (AMD EPYC), summing to 40 s.", "r²SCAN single point with band energies (4 atoms, 16×16×16 k-mesh, bands at 145 k-points, spin-polarised): 21 s on 4 vCPUs (AMD EPYC).", "Together these used 27 vCPU-minutes."]}}